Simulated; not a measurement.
{"formula": "Ag2ZnScF7", "space_group": "Imm2", "property": "point defect", "of": {"defect": "Sc vacancy"}, "method": {"name": "r²SCAN supercell at one k-point, searched from several starting structures in PBEsol, corrected for its size, and set against HSE06's band edges", "program": "VASP 6.6.1, with our DFT code for the band edges and the permittivity, and pydefect 0.10.1 for the correction"}, "notes": ["Only the nearest neighbours are listed, so longer bonds may be left out.", "The remaining notes are on the crystal's structure and ground state.", "r²SCAN puts Cu's and Ag's filled d levels too high, so such a compound's gap is typically 1 to 2 eV too narrow, and can close."], "caution": "Some of these results are doubtful; see the notes after them.", "values": {"stable_charges": null, "transition_levels": null, "formation_energy_with_fermi_level_at_valence_band_top_eV": null, "formation_energy_with_fermi_level_in_mid_gap_eV": null}, "structure": {"cell": {"a": 7.445, "b": 10.61, "c": 7.785}, "sites": [["Ag", "4c", 0.2431, 0, 0], ["Ag", "4d", 0, 0.2635, 0.2146], ["Zn", "4c", 0.2477, 0, 0.4661], ["Sc", "4d", 0, 0.2485, 0.7186], ["F", "2a", 0, 0, 0.3762], ["F", "2b", 0, 0.5, 0.0489], ["F", "4d", 0, 0.1552, 0.948], ["F", "4d", 0, 0.3474, 0.4932], ["F", "8e", 0.1979, 0.133, 0.6458], ["F", "8e", 0.1999, 0.3663, 0.7857]], "relaxed_in": "r²SCAN", "starting_structure": "a calculated one from the Materials Cloud three-dimensional crystals database, as copied in the data set Massive Atomic Diversity"}, "ground_state": {"method": "r²SCAN", "program": "our DFT code", "energy_above_hull_meV_per_atom": 12, "magnetic_order": "none"}, "notes_on_the_results": {"notes": ["Charges from +1 to −3 were calculated, in a supercell of 88 atoms whose images lie 10.8 Å apart. There, at one mean-value k-point, away from Γ, VASP relaxed 32 defect structures with PBEsol, and then, with r²SCAN, the best at each charge that the defect held. A relaxation stops, often at its first step in the second functional, once it is predicted to gain under 4 meV more in the first or 8 meV in the second, and that gain is counted. One that runs out of steps may have up to 50 meV left. The size correction (after Kumagai and Oba) uses a static permittivity taken as 8 to 25 by axis. In our DFT code's perturbation theory with r²SCAN a polar vibration is too near zero in frequency to fix the permittivity, and that vibration is taken as real and very soft.", "The band edges are HSE06's, by our DFT code, 4.0 eV apart. Aligned by the mean electrostatic potential, HSE06's valence-band top lies 1.08 eV below r²SCAN's, and its conduction-band bottom 0.60 eV above r²SCAN's, whose gap is 2.30 eV with the supercell's settings. Unless it is said below, a deep level stays put while those edges move, so its depth changes by that edge's shift.", "The defect's levels aren't settled, since at a charge of +1 the whole cell rearranged. Started from the same rearrangement, the perfect supercell falls by 0.11 eV in PBEsol, so at the search's rough settings the crystal itself isn't stable.", "The study goes on without counting those runs of the defect, so none of the numbers below is settled. That leaves no calculated state at a charge of +1, though one there may be stable. It may lie far lower, so any formation energy below may be far too high, and any charge beyond those that were calculated is a guess. Started from the distortion around one of the defect's states, the perfect supercell falls by 0.22 eV in PBEsol, and each state's energy may hold a gain of that kind. As the Fermi level rises through the gap, the defect's charge goes from 0 to −1, then −2, then −3. (0/−1) lies 1.35 eV above the valence-band top and 2.62 eV below the conduction-band bottom. (−1/−2) lies 1.41 eV above the valence-band top and 2.57 eV below the conduction-band bottom. (−2/−3) lies 2.06 eV above the valence-band top and 1.91 eV below the conduction-band bottom. But one of the defect's orbitals is on the border between those that move with their band edge and those that don't, which leaves its acceptor level (between 0.28 and 1.35 eV above the valence-band top) unsettled.", "At a charge of −3, one F atom nearby moves 1.2 Å away from the site, and then has 3 Ag at 2.21 to 2.25 Å, while 3 other F atoms move 0.6 to 1.0 Å. At a charge of −2, with one unpaired electron and 62% of the atoms' spin on three Ag and one F, one F atom nearby moves 1.1 Å away from the site, and then has 3 Ag at 2.18 to 2.27 Å, while 5 other F atoms move 0.7 to 0.9 Å. At a charge of −1, one F atom nearby moves 1.1 Å away from the site, and then has 3 Ag at 2.16 to 2.31 Å, while 7 other F atoms move 0.6 to 1.0 Å. At a charge of 0, with one unpaired electron and 66% of the atoms' spin on six Ag and one F, one F atom nearby moves 1.1 Å away from the site, and then has 1 Zn at 2.03 Å and 2 Ag at 2.23 to 2.29 Å, while 7 other F atoms move 0.6 to 1.0 Å.", "Formation energy, not settled: 0.36 eV with the Fermi level in mid-gap (1.58 eV at the valence-band top and −5.53 eV at the conduction-band bottom), under the conditions of growth that favour the defect most, with a chemical potential, counted from the element at 0 K, of −12.18 eV for Sc, in equilibrium with solid Ag₂ScF₅ (structure by analogy), solid AgF₂ from the Materials Project and solid ScF₃ from the Materials Project. Under the conditions that favour it least, it costs 1.74 eV more. Where the energy is below zero, the defect would form until it had moved the Fermi level. These energies put the crystal 12 meV per atom above its competing phases of other formulas, which is within the functional's error, so it is taken as level with them, which narrows the chemical potentials' range or fixes them.", "At a charge of −3 the defect can capture a hole from the valence-band top, which frees 2.06 eV. Its luminescence isn't settled, since its levels aren't, so these numbers are only for information. The atoms then move, by 7.3 amu^½ Å in mass-weighted distance, and give 0.73 eV to phonons, so the emission peaks at 1.33 eV. Of that relaxation, 0.49 eV is the correction for the cell's size, mostly for the ions' polarisation beyond it. The motion and its forces are only those within the cell. By the forces that set off that motion, the phonons' mean energy is 24 meV, and so the Huang–Rhys factor is 30. That makes the band 0.31 eV wide at half its height in the cold, and 0.47 eV at 300 K. The two states' parabolas cross 0.60 eV up, which is the classical barrier to capture without light. Any error in HSE06's gap passes into these energies.", "At a charge of +1, 0, −1 and −2 at least one starting structure didn't settle, or rearranged the whole cell, and is left out. At a charge of −1 or above, the vacancy's holes can bond the anions around it in many ways. So further starting structures brought those anions together, or moved one towards the empty site. The most promising new structures, if any, were also relaxed in r²SCAN, and count where it finds them clearly lower. A still lower one isn't ruled out. Not every starting structure settled in the search for a distortion that traps a hole at a charge of −3, so a lower state at a charge of −2 may have been missed.", "These further numbers aren't settled. A state at a charge of +1 isn't counted, since the whole cell rearranged. If it is counted, then by r²SCAN's own states, at +1, 0, −1, −2 and −3, the uncounted state at a charge of +1 misses being stable by 3.53 eV. A carrier in a wide orbital is counted from its band edge there, and moves with it from r²SCAN to HSE06. The energy of so spread a hole depends on the cell. At its one k-point, the perfect crystal's highest filled level lies 0.00 eV below the valence-band top. A rearranged cell's energy may include the 0.11 eV that the perfect supercell gains too. At a charge of −2 the search for a trapped hole found one that is bound by 2.72 eV, but without the hole that structure relaxes in PBEsol to 0.27 eV below the counted one at −3."], "on_the_method": {"known_error": "This sort of defect wasn't checked systematically, but donors' levels deeper than 0.1 eV were 0.4 eV from measured ones on average, and anion vacancies' 0.6 eV; formation energies were 0.5 eV off for Schottky and Frenkel pairs, nearly all in halides, and a like calculation of neutral oxygen vacancies was 0.8 eV off."}}, "run_times": {"this_property": ["Our DFT code, r²SCAN single point, 2 runs (22 atoms): 9 s (3×3×3 k-mesh) and 33 s (5×5×5 k-mesh) on 4 vCPUs (AMD EPYC).", "Our DFT code, HSE06 single point with band energies (22 atoms, 3×3×3 k-mesh, bands at 1 k-point): 77 s on 16 vCPUs (AMD EPYC).", "Our DFT code, r²SCAN single point with band energies (22 atoms, 4×4×4 k-mesh, bands at 4 k-points): 20 s on 4 vCPUs (AMD EPYC).", "Our DFT code, r²SCAN DFPT Γ-point phonons, permittivity and Born charges with their ground state (22 atoms, 48 k-points, further k-points of its own for the field's response): 1.7 min on 16 vCPUs (AMD EPYC).", "pydefect, finite-size charge corrections, 45 runs: 2 to 5 s each on 4 vCPUs, summing to 1.8 min.", "Its runs, timed or not, include those on the perfect crystal, and any on an element, but not those behind its hull of competing phases."]}}